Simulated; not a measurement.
{"formula": "Pd4AuTe8", "space_group": "R-3m", "property": "Mössbauer parameters", "of": {"nucleus": "197Au"}, "method": {"name": "r²SCAN+rVV10", "program": "dft", "known_error": "Those of linear gold(I) were 11 to 38% too small, and those of square-planar gold(III) up to 1.9 mm/s off, most of all where the measured one is near zero."}, "notes": ["Spin–orbit coupling is left out, which can move the gradients at and beside Au and Te. In our tests it moved some heavy elements' by next to nothing, and Bi's in Bi₂Se₃ by over half."], "values": {"sites": {"Au": {"isomer_shift_mm_per_s": null, "quadrupole_splitting_mm_per_s": 0.22, "Vzz_1e21_V_per_m2": 2.05, "asymmetry": 0, "Vzz_axis": "along c"}}}, "structure": {"cell": {"a": 7.968, "c": 18.821}, "sites": [["Pd", "3a", 0, 0, 0], ["Pd", "9e", 0.5, 0, 0], ["Au", "3b", 0, 0, 0.5], ["Te", "6c", 0, 0, 0.2577], ["Te", "18h", 0.1647, 0.8353, 0.5913]], "relaxed_in": "r²SCAN+rVV10", "starting_structure": "a calculated one from the Alexandria database"}, "ground_state": {"method": "r²SCAN+rVV10", "program": "dft", "energy_above_hull_meV_per_atom": 97, "magnetic_order": "none"}, "notes_on_the_results": {"notes": ["The parameters are for atoms at rest. Velocities are for the γ ray of 77.3 keV. The splitting has the sign of eQVzz, for the ground level's tabulated quadrupole moment Q of +547 mb (Stone, IAEA, INDC(NDS)-0833, 2021).", "At Au the isomer shift comes out as +1.51 mm/s.", "At Au, a coarser mesh of k-points changes the quadrupole splitting by 0.03 mm/s.", "By Löwdin's projections in the DFT code, Au's d orbitals hold 9.66 electrons, and dxy + dx²−y² − (dxz + dyz)/2 − dz² is +0.01, with z along the axis of Vzz. These counts move charge from anions to cations, so they compare only between sites with like neighbours, and to about 0.03 electron. A positive imbalance makes Vzz more positive, but uneven p orbitals, which aren't counted, often outweigh it.", "The isomer shift is against a source in Pt, from the density at the nucleus by a straight line that is fitted to the measured shifts of 12 sites. It misses those by nearly a fifth of their range, so the shift isn't given as a value."]}, "run_times": {"this_property": ["r²SCAN+rVV10 single point with electric field gradients (13 atoms, 8×8×8 k-mesh): 2.3 min on 4 vCPUs (Intel Xeon).", "r²SCAN+rVV10 single point with electric field gradients on a coarser k-mesh as a check (13 atoms, 7×7×7 k-mesh): 72 s on 4 vCPUs (Intel Xeon).", "r²SCAN+rVV10 single point (13 atoms, 7×7×7 k-mesh): 15 s on 16 vCPUs (Intel Xeon).", "Together these used 18 vCPU-minutes."]}}